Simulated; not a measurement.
{"material": "amorphous C₅₀H₅₀ at 1.605 g/cm³", "nominal_atomic_percent": {"C": 50.0, "H": 50.0}, "how_its_cells_were_made": "Learned potentials (NEPs) cooled 6 melts of about 152 atoms (starting temperature 4000 K) at 8.8 to 35 K/ps, at the stated density. Of several coolings of each, the amorphous one of lowest energy was annealed by the learned potential PET-MAD. The amorphous ones were 5 from NEP89. VASP, in r²SCAN+rVV10 without spin, then relaxed each glass's atoms at 0 K. Springs hindered gas molecules from forming while it was hot. The density is an input. So fast a quench leaves far more dangling bonds than a real film has, and the composition may really crystallise or unmix.", "remarks": ["Some of these results are doubtful; see the notes after them."], "cell": "Number 3 of 4. One cell's values scatter about the glass's.", "atoms_in_the_cell": {"C": 76, "H": 76}, "structure": {"method": "A learned potential's quench, last relaxed in r²SCAN+rVV10 by our DFT code.", "cubic_cell_side_angstrom": 10.078, "positions_angstrom": {"C": [[4.35, 5.49, 4.63], [0.89, 7.52, 9.54], [0.86, 0.67, 5.92], [0.45, 2.6, 0.06], [9.52, 8.45, 1.18], [5.98, 7.97, 0.26], [6.81, 5.85, 2.65], [5.59, 0.06, 9.12], [2.56, 1.37, 4.31], [5.87, 5.85, 1.44], [8.63, 4.33, 7.35], [9.47, 6.13, 0.78], [5.74, 7.38, 9.02], [1.87, 5.58, 4.65], [6.53, 1.21, 7.05], [2.47, 2.51, 6.74], [0.69, 5.92, 5.29], [8.22, 5.68, 6.8], [3.19, 9.22, 5.04], [7.99, 9.9, 8.5], [0.63, 6.42, 6.58], [9.4, 2.82, 9.14], [9.55, 0.84, 1.64], [7.77, 8.12, 3.41], [3.23, 0.09, 6.24], [5.13, 7.19, 1.26], [4.39, 0.92, 9.21], [6.5, 0.0, 6.18], [0.3, 3.45, 1.28], [5.8, 9.47, 0.42], [3.02, 3.28, 0.26], [6.84, 6.12, 7.27], [2.9, 2.48, 1.56], [8.31, 9.33, 3.08], [3.06, 5.71, 5.33], [5.91, 3.85, 10.05], [1.87, 2.19, 8.12], [8.98, 7.18, 1.51], [2.57, 10.0, 3.94], [7.98, 0.26, 4.03], [6.29, 3.35, 3.03], [3.09, 6.24, 6.64], [8.06, 6.87, 2.69], [9.25, 1.82, 2.65], [5.43, 4.97, 5.55], [8.5, 1.51, 3.8], [8.89, 3.37, 6.27], [9.81, 3.1, 2.45], [3.25, 7.74, 8.96], [8.87, 4.04, 8.66], [2.28, 1.24, 5.85], [1.86, 6.65, 7.28], [9.17, 9.58, 1.99], [0.22, 1.12, 0.51], [5.02, 3.52, 2.26], [9.32, 6.77, 7.07], [7.32, 4.45, 2.87], [3.59, 4.68, 0.58], [4.71, 9.54, 1.52], [4.86, 8.24, 2.33], [6.85, 6.84, 8.45], [4.47, 7.24, 8.4], [3.91, 2.04, 3.93], [1.99, 7.39, 8.53], [3.98, 2.72, 2.55], [0.38, 8.64, 0.14], [1.78, 3.08, 9.39], [6.8, 0.76, 8.51], [5.59, 5.87, 6.71], [7.08, 8.23, 4.71], [5.05, 4.48, 1.09], [1.81, 9.42, 2.89], [0.77, 10.04, 9.8], [0.38, 6.28, 9.91], [4.4, 6.45, 7.24], [7.15, 9.71, 5.06]], "H": [[4.41, 1.42, 0.08], [4.2, 4.85, 3.76], [5.87, 4.46, 9.14], [1.87, 5.22, 3.63], [2.92, 9.66, 7.16], [0.77, 9.82, 5.35], [6.71, 9.88, 0.87], [1.74, 1.92, 3.84], [8.73, 4.87, 9.34], [6.95, 3.79, 0.28], [0.55, 0.42, 6.93], [6.73, 2.42, 2.66], [9.08, 2.36, 6.6], [6.08, 3.15, 4.07], [9.84, 5.81, 4.74], [7.31, 1.89, 6.74], [3.3, 8.31, 9.87], [0.83, 4.4, 1.24], [4.31, 1.65, 8.41], [1.51, 4.07, 9.02], [6.56, 5.85, 0.6], [7.72, 8.95, 8.06], [5.17, 3.97, 5.92], [1.94, 2.66, 2.03], [0.74, 5.42, 9.38], [7.95, 4.19, 2.02], [9.09, 5.15, 1.0], [9.74, 3.68, 5.65], [5.61, 2.85, 9.81], [9.14, 1.93, 8.59], [8.35, 9.71, 9.51], [1.86, 0.04, 9.82], [2.88, 1.41, 1.33], [4.16, 6.97, 0.81], [6.26, 6.16, 3.52], [1.83, 9.99, 1.96], [9.02, 7.72, 6.59], [3.71, 9.58, 1.09], [7.77, 6.98, 8.99], [0.54, 0.06, 8.74], [8.01, 3.38, 5.62], [0.81, 2.06, 7.88], [4.81, 0.35, 2.15], [0.14, 1.36, 5.48], [7.6, 7.65, 5.48], [9.34, 6.99, 8.12], [6.38, 4.87, 5.03], [3.53, 2.76, 6.79], [3.59, 5.28, 9.75], [5.94, 9.25, 6.62], [7.02, 7.75, 0.51], [9.85, 3.79, 3.28], [7.99, 4.44, 3.73], [8.72, 6.3, 3.37], [5.35, 9.35, 8.41], [4.72, 1.31, 4.07], [7.05, 1.65, 9.1], [1.96, 3.37, 6.29], [8.81, 0.21, 7.89], [2.01, 8.36, 2.71], [2.22, 1.21, 8.39], [2.62, 8.3, 5.22], [4.1, 2.82, 4.67], [6.05, 7.86, 4.75], [3.82, 2.87, 9.76], [8.31, 2.31, 4.47], [3.0, 5.21, 1.34], [4.23, 0.46, 6.39], [3.99, 8.02, 2.93], [4.66, 6.47, 4.24], [0.68, 9.47, 3.08], [3.5, 0.31, 9.19], [4.2, 8.88, 4.78], [5.72, 8.36, 2.98], [8.16, 5.55, 5.71], [5.59, 1.78, 7.0]]}}, "density": {"method": "It's an input.", "g_per_cm3": 1.6}, "pressure": {"method": "The static pressure at that density, in r²SCAN+rVV10 by our DFT code.", "known_error": "It was within 1.5 GPa of VASP's in 19 films. It depends on the quench, and isn't a prediction of a deposited film's stress.", "gpa": 4.3}, "thermal_conductivity": {"method": "Calculated by the harmonic theory of Allen and Feldman, in r²SCAN+rVV10 without spin, by our plane-wave PAW DFT code. That relaxed the cell's atoms again at its volume, to 0.003 eV/Å, and found its force constants by perturbation theory, at 500 eV and the k-point (¼, ¼, ¼). They were interpolated to 4×4×4 wavevectors. The long-ranged forces of the Born charges are left out in this cell, where the filled and empty levels at that k-point, which may be a defect's, lie within 0.5 eV, and the levels there are smeared by 0.05 eV. A mode's diffusivity sums its couplings to the others by the heat flux, and we gave that sum's delta function a Gaussian's standard deviation of 2.5 meV, which is four spacings of the lower half of the modes. The modes have Bose–Einstein statistics, and the structure is frozen at every temperature. Anharmonicity, the long free paths of sound waves, any electrons' heat and a film's interfaces are left out.", "known_error": "It failed its check, and can read far too low. For 17 films of silicon nitride, silicon and carbon at room temperature, it gave a median 0.7 of the measured value, and 0.4 to 1.0 for eight in ten. It told them apart no better than one constant does. Hydrogenated silicon came out at a third of the measured value, and a bulk diamond-like carbon at under a tenth. Three carbon films read 0.8 to 1.5 at room temperature, and 0.4 to 0.9 at 100 K.", "cautions": ["Some of these results are doubtful; see the notes after them."], "at_300_k_w_per_m_k": 0.764, "along_x_y_and_z_at_300_k_w_per_m_k": [0.895, 0.71, 0.687], "by_temperature_w_per_m_k": {"100 K": 0.34, "150 K": 0.485, "200 K": 0.598, "250 K": 0.689, "300 K": 0.764, "400 K": 0.879, "500 K": 0.96, "600 K": 1.02}, "notes_on_the_results": {"cautions": ["In this cell, some interpolated modes away from Γ are imaginary, and are left out.", "In this cell, halving or doubling the Gaussian changes the value at 100 K by 16%."]}}, "notes_on_the_results": {"remarks": ["1 of the 6 melts ended with crystallites or stacked layers, and is left out.", "At this density 1 of the 6 melts ended with a large hole, or with no network that runs through the cell in all three directions, and is left out."]}, "run_times": ["r²SCAN+rVV10 relaxation, perturbation theory and Allen–Feldman sums in our DFT code (152 atoms): 763 s on 16 vCPUs (AMD EPYC)."]}